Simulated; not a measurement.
{"material": "Ru₂B₃ on SiGe(110)", "family": "metallic compounds on silicon and germanium", "design": {"semiconductor": "SiGe", "face": "(110)", "contact": "Ru2B3"}, "name": "Ru₂B₃ on SiGe(110)", "semiconductor": "SiGe", "semiconductor_face": "(110)", "contact": "Ru2B3", "contact_structure": "relaxed from COD 1510952", "contact_space_group": "P6_3/mmc", "spin": "none, so any magnetic order is left out", "terminating_element": null, "segregated_element": null, "method": "Periodic cells of alternating semiconductor and contact, each with two interfaces and its own orientation of the contact, which takes the strain. The learned potential PET-MAD chose each cell's endings and arrangement. Our DFT code then relaxed all but the semiconductor's middle in r²SCAN (PAW, 480 eV). A barrier joins r²SCAN's Fermi level to the bulk's HSE06 band edges through the electrostatic potential in that middle, with spin–orbit coupling in the valence edge. It and the interface energy are means of the cell's two interfaces. The interface energy is against the bulk semiconductor and the strained contact, whose strain energy is the learned potential's, at the chemical potentials given, which are in the middle of any range that is left free, and against the pure element for any added atoms. That with no reservoir has each cell at the potentials that favour it least, of those that the two crystals allow. A relaxation has settled once its forces are under 0.12 eV/Å and the next step promises under 0.03 eV, or once they are under 0.35 eV/Å and two steps have gained under 0.03 eV.", "check_against_measurements": {"summary": "This method failed its comparison with measurements on such contacts. Against published barriers of 12 compound contacts on Si and Ge, half of them sputtered nitrides and most with one reading, it was 0.30 eV off (root mean square). The difference between two contacts was 0.36 eV off, which is worse than the 0.26 eV of predicting none, and had the right sign in only 7 of 18 pairs that differ by 0.2 eV or more. Three of the nitrides, including the worst miss, had an amorphous layer at the interface, which the calculation lacks, but it fails without them too. SiGe and interface energies are unchecked. So these values are this method's, and aren't known to be a real contact's.", "properties": {}}, "notes": ["every interface is clean and at 0 K; the search lets the outer 3 to 4 Å of each crystal mix, which for a reactive metal can take up most or all of the contact, as that may be only 11 Å thick", "the search is short and can miss the lowest arrangement, and the barriers have no image lowering or band bending", "the k-mesh is shifted to leave out the zone's centre, so states at a band's very edge aren't sampled; a negative barrier means that the Fermi level lies in the band, and its size is rough", "VASP supplied the band edges' small steps from the k-mesh to the true extrema, and the spin–orbit shift", "SiGe is an ordered crystal, which stands for the alloy with equal parts"], "electron_barrier_eV": 0.54, "hole_barrier_eV": 0.5, "hse06_band_gap_eV": 1.03, "interface_energy_J_per_m2": 1.24, "interface_energy_with_no_reservoir_J_per_m2": 1.93, "values_are": "means over the cells", "cells_without_a_result": 0, "barrier_standard_error_eV": 0.14, "barrier_standard_error_is": "from these cells' scatter", "chemical_potentials_against_the_elements_eV": {"Si": 0.01, "Ge": 0.01, "Ru": -0.45, "B": -0.3}, "cells": [{"contact_face": "(0001)", "contact_strains_percent": [3.7, -4.7], "area_angstrom2": 87.0, "formula": "B72Ge51Ru63Si50", "electron_barrier_eV": 0.67, "hole_barrier_eV": 0.36, "interface_energy_J_per_m2": 1.37, "rough_electron_barriers_at_the_semiconductors_upper_and_lower_faces_from_the_field_in_its_middle_eV": [0.5, 0.84], "depth_of_the_deepest_atom_whose_bonding_differs_from_the_bulks_angstrom": 5.9, "k_mesh": [6, 2, 1], "largest_force_eV_per_angstrom": 0.043, "relaxation_settled": true, "thickest_mixed_layer_angstrom": 0.9, "contact_atoms": 135, "contact_atoms_over_3.6_angstrom_from_the_semiconductors": 88, "structure_from_the_learned_potential": {"lattice_angstrom": [[0.0, 5.545, 0.0], [-15.682, 0.0, 0.0], [-6.81, -1.054, 39.026]], "species": ["Ru", "Ru", "Ru", "Ru", "Ru", "Ru", "Ru", "Ru", "Ru", "Ru", "Ru", "Ru", "B", "B", "B", "B", "B", "B", "B", "B", "B", "B", "B", "B", "Ru", "Ru", "Ru", "Ru", "Ru", "Ru", "Ru", "Ru", "Ru", "Ru", "Ru", "Ru", "Si", "Si", "Si", "Si", "Si", "Ge", "Ge", "Ge", "Ge", "Ge", "Ge", "Ru", "Si", "Ge", "Si", "Ge", "Ge", "Si", "Si", "Si", "Ge", "Ge", "Si", "Si", "Si", "Si", "Ge", "Ge", "Ge", "Ge", "Si", "Si", "Si", "Si", "Ge", "Ge", "Ge", "Ge", "Si", "Si", "Si", "Si", "Ge", "Ge", "Ge", "Ge", "Si", "Si", "Si", "Si", "Ge", "Ge", "Ge", "Ge", "Si", "Si", "Si", "Si", "Ge", "Ge", "Ge", "Ge", "Si", "Si", "Si", "Si", "Ge", "Ge", "Ge", "Ge", "Si", "Si", "Si", "Si", "Ge", "Ge", "Ge", "Ge", "Ge", "Si", "Ge", "Si", "Si", "Si", "Ge", "Ge", "Si", "Ge", "Si", "Ge", "Ge", "Si", "Ge", "Si", "Ru", "Ru", "Ge", "Ge", "Ge", "Si", "Si", "Si", "Ge", "Si", "Ru", "Ru", "Ru", "Ru", "Ru", "Ru", "Ru", "Ru", "Ru", "Ru", "Ru", "Ru", "B", "B", "B", "B", "B", "B", "B", "B", "B", "B", "B", "B", "B", "B", "B", "B", "B", "B", "B", "B", "B", "B", "B", "B", "Ru", "Ru", "Ru", "Ru", "Ru", "Ru", "Ru", "Ru", "Ru", "Ru", "Ru", "Ru", "B", "B", "B", "B", "B", "B", "B", "B", "B", "B", "B", "B", "Ru", "Ru", "Ru", "Ru", "Ru", "Ru", "Ru", "Ru", "Ru", "Ru", "Ru", "Ru", "B", "B", "B", "B", "B", "B", "B", "B", "B", "B", "B", "B", "B", "B", "B", "B", "B", "B", "B", "B", "B", "B", "B", "B"], "cartesian_positions_angstrom": [[-13.559, 2.27, -15.214], [-0.48, 0.889, -15.203], [-13.565, 5.044, -15.184], [-0.481, 3.664, -15.19], [-10.957, 0.875, -15.185], [-8.349, 5.042, -15.22], [-3.092, 5.055, -15.227], [-10.963, 3.648, -15.181], [-3.089, 2.282, -15.234], [-8.353, 2.273, -15.205], [-5.722, 3.674, -15.237], [-5.726, 0.905, -15.233], [-14.454, 0.863, -13.697], [-14.42, 3.668, -13.696], [-1.332, 5.078, -13.706], [-11.842, 2.246, -13.686], [-6.602, 5.066, -13.782], [-9.225, 0.882, -13.72], [-1.33, 2.248, -13.702], [-3.955, 0.906, -13.766], [-6.631, 2.324, -13.767], [-3.955, 3.673, -13.764], [-9.255, 3.636, -13.708], [-11.846, 5.018, -13.668], [-13.566, 2.242, -12.422], [-0.445, 0.888, -12.337], [-8.312, 5.031, -12.423], [-0.468, 3.652, -12.329], [-10.937, 0.835, -12.329], [-3.053, 5.052, -12.41], [-13.536, 5.04, -12.296], [-8.345, 2.26, -12.365], [-5.676, 3.701, -12.447], [-5.71, 0.943, -12.44], [-10.996, 3.623, -12.295], [-3.054, 2.295, -12.42], [-6.547, 5.103, -10.75], [-14.454, 3.588, -10.593], [-3.996, 0.925, -10.784], [-11.962, 5.05, -10.449], [-0.882, 2.194, -10.325], [-3.886, 3.666, -10.513], [-6.536, 2.393, -10.513], [-11.927, 2.139, -10.387], [-9.236, 3.656, -10.474], [-1.255, 5.071, -10.333], [-9.195, 0.836, -10.392], [-14.234, 1.322, -9.92], [-9.915, 2.748, -8.154], [-15.114, 4.999, -8.327], [-4.008, 0.951, -8.526], [-7.328, 5.91, -8.676], [-11.837, 4.223, -8.046], [-13.864, 2.778, -8.089], [-2.192, 2.415, -8.163], [-5.918, 2.363, -7.928], [-4.006, 4.079, -7.88], [-7.858, 3.857, -7.479], [-11.83, 0.023, -5.981], [-7.88, 0.004, -5.791], [-3.863, -0.03, -5.854], [0.048, 0.027, -5.972], [-13.75, 1.513, -5.943], [-9.859, 1.409, -5.994], [-5.855, 1.297, -5.757], [-1.898, 1.404, -5.929], [-9.802, 2.772, -3.921], [-5.881, 2.772, -3.921], [-1.96, 2.772, -3.921], [-13.722, 2.772, -3.921], [-11.762, 4.158, -3.921], [-7.841, 4.158, -3.921], [-3.921, 4.158, -3.921], [0.0, 4.158, -3.921], [-7.841, 0.0, -1.96], [-3.921, 0.0, -1.96], [0.0, 0.0, -1.96], [-11.762, 0.0, -1.96], [-9.802, 1.386, -1.96], [-5.881, 1.386, -1.96], [-1.96, 1.386, -1.96], [-13.722, 1.386, -1.96], [-5.881, 2.772, 0.0], [-1.96, 2.772, 0.0], [-13.722, 2.772, 0.0], [-9.802, 2.772, 0.0], [-7.841, 4.158, 0.0], [-3.921, 4.158, 0.0], [0.0, 4.158, 0.0], [-11.762, 4.158, 0.0], [-3.921, 0.0, 1.96], [0.0, 0.0, 1.96], [-11.762, 0.0, 1.96], [-7.841, 0.0, 1.96], [-5.881, 1.386, 1.96], [-1.96, 1.386, 1.96], [-13.722, 1.386, 1.96], [-9.802, 1.386, 1.96], [-1.96, 2.772, 3.921], [-13.722, 2.772, 3.921], [-9.802, 2.772, 3.921], [-5.881, 2.772, 3.921], [-3.921, 4.158, 3.921], [0.0, 4.158, 3.921], [-11.762, 4.158, 3.921], [-7.841, 4.158, 3.921], [0.013, -0.019, 5.896], [-11.762, 0.037, 5.895], [-7.861, -0.0, 5.9], [-3.924, -0.025, 5.872], [-1.949, 1.347, 5.862], [-13.72, 1.411, 5.898], [-9.803, 1.434, 5.919], [-5.894, 1.327, 5.842], [-3.986, 4.007, 7.72], [-9.795, 2.928, 7.83], [-0.022, 4.11, 7.852], [-13.684, 2.828, 7.855], [-2.001, 2.732, 7.809], [-5.944, 2.657, 7.809], [-7.77, 4.19, 7.88], [-11.765, 4.277, 7.915], [-0.057, 0.121, 9.665], [-2.126, 1.27, 9.674], [-3.819, 5.147, 9.761], [-13.786, 1.487, 9.815], [-9.92, 1.692, 9.839], [-11.757, 0.124, 9.917], [-6.138, 1.682, 9.972], [-7.315, 5.0, 10.11], [-5.34, 5.369, 11.464], [-8.208, 1.126, 11.475], [-2.934, 3.994, 11.727], [-8.306, 3.61, 11.775], [-11.121, 2.771, 11.826], [-10.362, 5.457, 11.875], [-3.119, 1.217, 11.955], [-5.638, 2.93, 11.927], [-0.11, 5.263, 11.97], [-14.17, 2.486, 12.013], [-2.057, 5.394, 13.784], [-4.717, 1.271, 13.838], [-9.891, 3.995, 13.836], [-2.136, 2.63, 13.834], [-9.907, 1.243, 13.845], [-15.079, 3.923, 13.846], [-15.086, 1.197, 13.843], [-7.267, 2.597, 13.846], [-12.561, 2.599, 13.85], [-7.294, 5.385, 13.871], [-12.423, 5.376, 13.87], [-4.675, 4.061, 13.876], [-0.378, 2.576, 15.164], [-2.99, 1.234, 15.179], [-8.182, 3.994, 15.195], [-13.41, 4.002, 15.19], [-8.197, 1.215, 15.197], [-2.976, 4.009, 15.194], [-13.414, 1.189, 15.192], [-10.785, 5.393, 15.195], [-5.609, 5.412, 15.204], [-0.352, 5.355, 15.2], [-10.823, 2.607, 15.204], [-5.575, 2.649, 15.215], [-12.482, 5.371, 15.973], [-2.041, 5.389, 15.975], [-2.044, 2.611, 15.98], [-7.276, 5.381, 15.993], [-4.669, 1.243, 15.995], [-7.27, 2.608, 15.998], [-15.114, 3.971, 15.993], [-15.117, 1.202, 15.994], [-9.881, 1.232, 15.998], [-9.876, 3.994, 16.0], [-12.501, 2.601, 16.0], [-4.659, 4.02, 16.012], [-5.551, 5.395, 17.409], [-5.547, 2.622, 17.412], [-8.16, 1.224, 17.405], [-10.774, 5.382, 17.394], [-8.159, 3.996, 17.404], [-10.774, 2.611, 17.402], [-13.39, 1.212, 17.392], [-0.325, 5.368, 17.401], [-13.389, 3.991, 17.392], [-0.327, 2.596, 17.394], [-2.936, 1.226, 17.391], [-2.931, 4.0, 17.398], [-7.281, 5.385, 18.819], [-7.279, 2.612, 18.82], [-9.893, 1.227, 18.813], [-12.512, 5.381, 18.806], [-9.893, 3.999, 18.813], [-12.516, 2.608, 18.806], [-15.128, 1.217, 18.809], [-2.057, 5.381, 18.814], [-15.128, 3.985, 18.81], [-2.059, 2.608, 18.813], [-4.666, 1.231, 18.821], [-4.664, 4.004, 18.822], [-5.546, 5.384, 20.245], [-5.546, 2.613, 20.246], [-8.157, 1.226, 20.24], [-10.775, 5.385, 20.227], [-8.158, 3.998, 20.24], [-10.776, 2.612, 20.228], [-13.396, 1.223, 20.227], [-0.328, 5.376, 20.237], [-13.396, 3.996, 20.226], [-0.329, 2.603, 20.237], [-2.935, 1.22, 20.242], [-2.937, 3.992, 20.246], [-7.267, 5.383, 21.645], [-7.266, 2.612, 21.648], [-9.881, 1.228, 21.628], [-12.501, 5.387, 21.625], [-9.882, 4.0, 21.63], [-12.501, 2.614, 21.624], [-15.121, 1.219, 21.64], [-2.048, 5.376, 21.654], [-15.12, 3.991, 21.636], [-2.05, 2.603, 21.654], [-4.657, 1.223, 21.645], [-4.658, 3.995, 21.654], [-5.579, 5.381, 22.435], [-5.58, 2.608, 22.442], [-8.186, 1.227, 22.431], [-10.808, 5.387, 22.413], [-8.188, 3.996, 22.431], [-10.806, 2.614, 22.41], [-13.431, 1.23, 22.411], [-0.363, 5.375, 22.429], [-13.429, 4.002, 22.411], [-0.365, 2.604, 22.43], [-2.972, 1.213, 22.442], [-2.971, 3.988, 22.448]]}, "structure_relaxed_in_r2scan": {"lattice_angstrom": [[0.0, 5.545, 0.0], [-15.682, 0.0, 0.0], [-6.843, -0.965, 38.921]], "species": ["Ru", "Ru", "Ru", "Ru", "Ru", "Ru", "Ru", "Ru", "Ru", "Ru", "Ru", "Ru", "B", "B", "B", "B", "B", "B", "B", "B", "B", "B", "B", "B", "Ru", "Ru", "Ru", "Ru", "Ru", "Ru", "Ru", "Ru", "Ru", "Ru", "Ru", "Ru", "Si", "Si", "Si", "Si", "Si", "Ge", "Ge", "Ge", "Ge", "Ge", "Ge", "Ru", "Si", "Ge", "Si", "Ge", "Ge", "Si", "Si", "Si", "Ge", "Ge", "Si", "Si", "Si", "Si", "Ge", "Ge", "Ge", "Ge", "Si", "Si", "Si", "Si", "Ge", "Ge", "Ge", "Ge", "Si", "Si", "Si", "Si", "Ge", "Ge", "Ge", "Ge", "Si", "Si", "Si", "Si", "Ge", "Ge", "Ge", "Ge", "Si", "Si", "Si", "Si", "Ge", "Ge", "Ge", "Ge", "Si", "Si", "Si", "Si", "Ge", "Ge", "Ge", "Ge", "Si", "Si", "Si", "Si", "Ge", "Ge", "Ge", "Ge", "Ge", "Si", "Ge", "Si", "Si", "Si", "Ge", "Ge", "Si", "Ge", "Si", "Ge", "Ge", "Si", "Ge", "Si", "Ru", "Ru", "Ge", "Ge", "Ge", "Si", "Si", "Si", "Ge", "Si", "Ru", "Ru", "Ru", "Ru", "Ru", "Ru", "Ru", "Ru", "Ru", "Ru", "Ru", "Ru", "B", "B", "B", "B", "B", "B", "B", "B", "B", "B", "B", "B", "B", "B", "B", "B", "B", "B", "B", "B", "B", "B", "B", "B", "Ru", "Ru", "Ru", "Ru", "Ru", "Ru", "Ru", "Ru", "Ru", "Ru", "Ru", "Ru", "B", "B", "B", "B", "B", "B", "B", "B", "B", "B", "B", "B", "Ru", "Ru", "Ru", "Ru", "Ru", "Ru", "Ru", "Ru", "Ru", "Ru", "Ru", "Ru", "B", "B", "B", "B", "B", "B", "B", "B", "B", "B", "B", "B", "B", "B", "B", "B", "B", "B", "B", "B", "B", "B", "B", "B"], "cartesian_positions_angstrom": [[-13.508, 2.186, -15.179], [-0.414, 0.811, -15.157], [-13.511, 4.965, -15.131], [-0.432, 3.586, -15.141], [-10.906, 0.791, -15.14], [-8.295, 4.97, -15.175], [-3.029, 4.992, -15.172], [-10.912, 3.566, -15.135], [-3.029, 2.214, -15.18], [-8.309, 2.207, -15.147], [-5.651, 3.623, -15.176], [-5.673, 0.853, -15.172], [-14.404, 0.784, -13.694], [-14.397, 3.582, -13.701], [-1.272, 5.006, -13.695], [-11.807, 2.154, -13.703], [-6.544, 5.012, -13.755], [-9.192, 0.789, -13.705], [-1.293, 2.156, -13.698], [-3.917, 0.836, -13.729], [-6.601, 2.309, -13.739], [-3.885, 3.616, -13.742], [-9.22, 3.575, -13.692], [-11.802, 4.927, -13.667], [-13.516, 2.144, -12.414], [-0.329, 0.796, -12.308], [-8.208, 4.961, -12.394], [-0.458, 3.554, -12.281], [-10.886, 0.728, -12.285], [-2.927, 4.977, -12.346], [-13.481, 4.975, -12.23], [-8.369, 2.184, -12.317], [-5.553, 3.695, -12.381], [-5.708, 0.943, -12.389], [-10.991, 3.515, -12.264], [-2.985, 2.23, -12.379], [-6.521, 5.088, -10.702], [-14.412, 3.502, -10.623], [-3.983, 0.864, -10.763], [-11.896, 4.936, -10.398], [-0.823, 2.05, -10.256], [-3.815, 3.614, -10.498], [-6.54, 2.403, -10.502], [-11.848, 2.025, -10.325], [-9.252, 3.584, -10.46], [-1.172, 4.968, -10.278], [-9.154, 0.739, -10.371], [-14.181, 1.285, -9.911], [-9.92, 2.762, -8.113], [-15.135, 4.963, -8.275], [-4.04, 0.847, -8.48], [-7.36, 5.846, -8.649], [-11.875, 4.198, -7.998], [-13.88, 2.751, -8.043], [-2.162, 2.251, -8.161], [-6.017, 2.267, -7.934], [-3.984, 3.898, -7.918], [-7.861, 3.827, -7.432], [-11.824, 0.016, -5.967], [-7.878, -0.01, -5.768], [-3.871, 0.004, -5.873], [0.06, 0.015, -5.936], [-13.745, 1.502, -5.926], [-9.862, 1.395, -5.998], [-5.882, 1.305, -5.743], [-1.878, 1.38, -5.904], [-9.802, 2.772, -3.921], [-5.881, 2.772, -3.921], [-1.96, 2.772, -3.921], [-13.722, 2.772, -3.921], [-11.762, 4.158, -3.921], [-7.841, 4.158, -3.921], [-3.921, 4.158, -3.921], [0.0, 4.158, -3.921], [-7.841, 0.0, -1.96], [-3.921, 0.0, -1.96], [0.0, 0.0, -1.96], [-11.762, 0.0, -1.96], [-9.802, 1.386, -1.96], [-5.881, 1.386, -1.96], [-1.96, 1.386, -1.96], [-13.722, 1.386, -1.96], [-5.881, 2.772, 0.0], [-1.96, 2.772, 0.0], [-13.722, 2.772, 0.0], [-9.802, 2.772, 0.0], [-7.841, 4.158, 0.0], [-3.921, 4.158, 0.0], [0.0, 4.158, 0.0], [-11.762, 4.158, 0.0], [-3.921, 0.0, 1.96], [0.0, 0.0, 1.96], [-11.762, 0.0, 1.96], [-7.841, 0.0, 1.96], [-5.881, 1.386, 1.96], [-1.96, 1.386, 1.96], [-13.722, 1.386, 1.96], [-9.802, 1.386, 1.96], [-1.96, 2.772, 3.921], [-13.722, 2.772, 3.921], [-9.802, 2.772, 3.921], [-5.881, 2.772, 3.921], [-3.921, 4.158, 3.921], [0.0, 4.158, 3.921], [-11.762, 4.158, 3.921], [-7.841, 4.158, 3.921], [0.012, -0.024, 5.898], [-11.773, 0.046, 5.892], [-7.857, 0.015, 5.866], [-3.92, -0.023, 5.864], [-1.941, 1.343, 5.863], [-13.729, 1.42, 5.905], [-9.81, 1.43, 5.907], [-5.889, 1.323, 5.825], [-3.984, 3.999, 7.699], [-9.803, 2.928, 7.81], [-0.037, 4.121, 7.87], [-13.689, 2.845, 7.858], [-2.011, 2.72, 7.806], [-5.939, 2.652, 7.774], [-7.774, 4.184, 7.818], [-11.766, 4.294, 7.916], [-0.077, 0.155, 9.668], [-2.188, 1.256, 9.678], [-3.765, 5.033, 9.771], [-13.796, 1.52, 9.828], [-9.935, 1.781, 9.864], [-11.741, 0.181, 9.907], [-6.112, 1.637, 9.943], [-7.283, 5.092, 9.972], [-5.369, 5.214, 11.411], [-8.164, 1.184, 11.458], [-2.855, 4.059, 11.788], [-8.101, 3.835, 11.866], [-11.01, 2.738, 11.914], [-10.349, 5.485, 11.881], [-2.942, 1.321, 12.002], [-5.583, 2.776, 11.969], [-0.044, 5.301, 11.982], [-14.177, 2.507, 12.011], [-2.011, 5.425, 13.74], [-4.69, 1.238, 13.762], [-9.869, 4.026, 13.791], [-2.079, 2.674, 13.814], [-9.93, 1.26, 13.829], [-15.039, 3.93, 13.817], [-15.049, 1.223, 13.833], [-7.214, 2.58, 13.825], [-12.591, 2.615, 13.823], [-7.262, 5.437, 13.843], [-12.412, 5.388, 13.859], [-4.673, 4.079, 13.84], [-0.344, 2.597, 15.16], [-2.946, 1.263, 15.149], [-8.151, 4.006, 15.166], [-13.402, 4.014, 15.186], [-8.207, 1.232, 15.186], [-2.96, 4.032, 15.166], [-13.403, 1.212, 15.194], [-10.774, 5.406, 15.184], [-5.593, 5.412, 15.181], [-0.325, 5.375, 15.179], [-10.807, 2.636, 15.19], [-5.53, 2.644, 15.176], [-12.46, 5.388, 15.961], [-2.01, 5.406, 15.938], [-2.014, 2.638, 15.961], [-7.254, 5.401, 15.967], [-4.635, 1.246, 15.949], [-7.238, 2.621, 15.975], [-15.096, 3.99, 15.979], [-15.1, 1.224, 15.988], [-9.867, 1.256, 15.978], [-9.849, 4.011, 15.967], [-12.483, 2.62, 15.989], [-4.632, 4.027, 15.979], [-5.536, 5.407, 17.362], [-5.532, 2.626, 17.36], [-8.148, 1.24, 17.369], [-10.763, 5.402, 17.36], [-8.146, 4.012, 17.358], [-10.763, 2.634, 17.37], [-13.38, 1.234, 17.367], [-0.316, 5.386, 17.364], [-13.382, 4.007, 17.365], [-0.32, 2.614, 17.368], [-2.918, 1.241, 17.341], [-2.917, 4.02, 17.358], [-7.268, 5.401, 18.781], [-7.264, 2.623, 18.779], [-9.879, 1.246, 18.778], [-12.499, 5.4, 18.777], [-9.876, 4.02, 18.779], [-12.497, 2.627, 18.783], [-15.115, 1.232, 18.781], [-2.043, 5.396, 18.779], [-15.116, 4.001, 18.781], [-2.05, 2.625, 18.772], [-4.65, 1.237, 18.779], [-4.65, 4.014, 18.774], [-5.536, 5.392, 20.185], [-5.534, 2.623, 20.184], [-8.149, 1.241, 20.188], [-10.766, 5.405, 20.18], [-8.144, 4.012, 20.185], [-10.764, 2.634, 20.182], [-13.385, 1.246, 20.185], [-0.318, 5.392, 20.186], [-13.385, 4.018, 20.182], [-0.32, 2.618, 20.188], [-2.926, 1.233, 20.183], [-2.927, 4.005, 20.19], [-7.249, 5.397, 21.58], [-7.25, 2.623, 21.587], [-9.866, 1.246, 21.57], [-12.486, 5.412, 21.574], [-9.865, 4.023, 21.573], [-12.481, 2.637, 21.573], [-15.107, 1.237, 21.586], [-2.033, 5.386, 21.588], [-15.103, 4.006, 21.574], [-2.034, 2.614, 21.591], [-4.642, 1.233, 21.57], [-4.642, 4.001, 21.592], [-5.555, 5.391, 22.358], [-5.561, 2.615, 22.366], [-8.168, 1.237, 22.364], [-10.794, 5.409, 22.359], [-8.167, 4.01, 22.36], [-10.78, 2.636, 22.354], [-13.414, 1.259, 22.363], [-0.344, 5.39, 22.362], [-13.41, 4.029, 22.357], [-0.351, 2.622, 22.365], [-2.958, 1.222, 22.365], [-2.955, 3.996, 22.372]]}}, {"contact_face": "(0001)", "contact_strains_percent": [-2.8, -4.7], "area_angstrom2": 108.7, "formula": "B160Ge62Ru128Si65", "electron_barrier_eV": 0.4, "hole_barrier_eV": 0.63, "interface_energy_J_per_m2": 1.11, "rough_electron_barriers_at_the_semiconductors_upper_and_lower_faces_from_the_field_in_its_middle_eV": [0.45, 0.35], "depth_of_the_deepest_atom_whose_bonding_differs_from_the_bulks_angstrom": 5.8, "k_mesh": [6, 2, 1], "largest_force_eV_per_angstrom": 0.1, "relaxation_settled": true, "thickest_mixed_layer_angstrom": 0.0, "contact_atoms": 288, "contact_atoms_over_3.6_angstrom_from_the_semiconductors": 234, "structure_from_the_learned_potential": {"lattice_angstrom": [[0.0, 5.545, 0.0], [-19.603, 0.0, 0.0], [-3.276, 2.536, 48.297]], "species": ["Ru", "Ru", "Ru", "Ru", "Ru", "Ru", "Ru", "Ru", "Ru", "Ru", "Ru", "Ru", "Ru", "Ru", "Ru", "Ru", "B", "B", "B", "B", "B", "B", "B", "B", "B", "B", "B", "B", "B", "B", "B", "B", "Ru", "Ru", "Ru", "Ru", "Ru", "Ru", "Ru", "Ru", "Ru", "Ru", "Ru", "Ru", "Ru", "Ru", "Ru", "Ru", "Si", "Si", "Si", "Si", "Si", "Si", "Si", "Ge", "Si", "Ge", "Ge", "Ge", "Ge", "Ge", "Si", "Si", "Si", "Si", "Si", "Ge", "Si", "Ge", "Ge", "Ge", "Ge", "Si", "Si", "Si", "Si", "Si", "Ge", "Ge", "Ge", "Ge", "Ge", "Si", "Si", "Si", "Si", "Si", "Ge", "Ge", "Ge", "Ge", "Ge", "Si", "Si", "Si", "Si", "Si", "Ge", "Ge", "Ge", "Ge", "Ge", "Si", "Si", "Si", "Si", "Si", "Ge", "Ge", "Ge", "Ge", "Ge", "Si", "Si", "Si", "Si", "Si", "Ge", "Ge", "Ge", "Ge", "Ge", "Si", "Si", "Si", "Si", "Si", "Ge", "Ge", "Ge", "Ge", "Ge", "Si", "Si", "Si", "Si", "Si", "Ge", "Ge", "Ge", "Ge", "Ge", "Ge", "Si", "Ge", "Ge", "Ge", "Si", "Ge", "Si", "Si", "Si", "Si", "Si", "Si", "Ge", "Ge", "Ge", "Si", "Si", "Ge", "Ge", "Ge", "Ge", "Ge", "Ge", "Ge", "Ge", "Si", "Si", "Si", "Si", "Si", "Si", "Ru", "Ru", "Ru", "Ru", "Ru", "Ru", "Ru", "Ru", "Ru", "Ru", "Ru", "Ru", "Ru", "Ru", "Ru", "Ru", "B", "B", "B", "B", "B", "B", "B", "B", "B", "B", "B", "B", "B", "B", "B", "B", "Ru", "Ru", "Ru", "Ru", "Ru", "Ru", "Ru", "Ru", "Ru", "Ru", "Ru", "Ru", "Ru", "Ru", "Ru", "Ru", "B", "B", "B", "B", "B", "B", "B", "B", "B", "B", "B", "B", "B", "B", "B", "B", "B", "B", "B", "B", "B", "B", "B", "B", "B", "B", "B", "B", "B", "B", "B", "B", "Ru", "Ru", "Ru", "Ru", "Ru", "Ru", "Ru", "Ru", "Ru", "Ru", "Ru", "Ru", "Ru", "Ru", "Ru", "Ru", "B", "B", "B", "B", "B", "B", "B", "B", "B", "B", "B", "B", "B", "B", "B", "B", "Ru", "Ru", "Ru", "Ru", "Ru", "Ru", "Ru", "Ru", "Ru", "Ru", "Ru", "Ru", "Ru", "Ru", "Ru", "Ru", "B", "B", "B", "B", "B", "B", "B", "B", "B", "B", "B", "B", "B", "B", "B", "B", "B", "B", "B", "B", "B", "B", "B", "B", "B", "B", "B", "B", "B", "B", "B", "B", "Ru", "Ru", "Ru", "Ru", "Ru", "Ru", "Ru", "Ru", "Ru", "Ru", "Ru", "Ru", "Ru", "Ru", "Ru", "Ru", "B", "B", "B", "B", "B", "B", "B", "B", "B", "B", "B", "B", "B", "B", "B", "B", "Ru", "Ru", "Ru", "Ru", "Ru", "Ru", "Ru", "Ru", "Ru", "Ru", "Ru", "Ru", "Ru", "Ru", "Ru", "Ru", "B", "B", "B", "B", "B", "B", "B", "B", "B", "B", "B", "B", "B", "B", "B", "B", "B", "B", "B", "B", "B", "B", "B", "B", "B", "B", "B", "B", "B", "B", "B", "B"], "cartesian_positions_angstrom": [[-17.44, 1.478, -14.938], [-12.54, 1.466, -14.898], [-17.442, 4.251, -14.923], [-5.196, 0.077, -14.92], [-10.099, 2.858, -14.885], [-7.644, 4.229, -14.895], [-14.996, 0.098, -14.911], [-5.19, 2.846, -14.906], [-0.282, 0.098, -14.911], [-2.733, 1.467, -14.915], [-7.649, 1.455, -14.879], [-12.548, 4.241, -14.876], [-14.997, 2.866, -14.892], [-2.734, 4.241, -14.908], [-0.281, 2.869, -14.9], [-10.092, 0.084, -14.858], [-6.832, 2.808, -13.407], [-19.05, 1.503, -13.417], [-16.658, 2.865, -13.409], [-16.644, 0.093, -13.414], [-4.36, 4.255, -13.424], [-19.07, 4.276, -13.412], [-4.351, 1.443, -13.422], [-11.726, 2.832, -13.371], [-9.28, 1.499, -13.363], [-14.205, 4.267, -13.389], [-1.89, 0.086, -13.414], [-1.893, 2.854, -13.407], [-14.157, 1.497, -13.382], [-9.27, 4.237, -13.349], [-11.703, 0.077, -13.358], [-6.824, 0.078, -13.369], [-17.416, 1.49, -12.079], [-7.639, 4.226, -12.037], [-10.153, 2.884, -12.012], [-5.179, 0.076, -12.078], [-5.203, 2.839, -12.064], [-17.413, 4.266, -12.049], [-12.614, 1.458, -12.027], [-15.016, 0.096, -12.044], [-2.722, 4.243, -12.043], [-12.567, 4.234, -11.994], [-2.709, 1.469, -12.048], [-0.242, 0.122, -12.028], [-15.022, 2.888, -11.982], [-0.229, 2.89, -11.981], [-7.686, 1.434, -11.954], [-10.094, 0.073, -11.943], [-1.868, 2.813, -10.274], [-6.834, 2.834, -10.248], [-13.427, 2.702, -10.205], [-11.007, 4.276, -10.188], [-18.879, 4.428, -10.197], [-18.795, 1.582, -10.152], [-15.932, 4.431, -10.183], [-4.434, 4.29, -10.168], [-8.162, 5.308, -10.081], [-4.491, 1.43, -10.164], [-1.816, 5.579, -10.109], [-9.647, 1.719, -9.977], [-16.061, 1.545, -9.988], [-13.401, 0.09, -9.982], [-3.208, 0.771, -8.28], [-17.698, 2.488, -7.988], [-6.178, 2.772, -7.934], [-1.962, 2.814, -7.902], [-13.692, 2.841, -7.888], [-7.983, 4.327, -7.8], [-9.77, 2.702, -7.75], [-11.671, 4.141, -7.827], [-19.472, 4.109, -7.848], [-15.786, 4.019, -7.815], [-4.078, 3.961, -7.684], [-11.738, 0.009, -5.893], [-7.874, 0.028, -5.812], [-3.942, 0.081, -5.897], [0.057, -0.032, -5.903], [-15.676, -0.025, -5.93], [-13.703, 1.368, -5.947], [-9.795, 1.364, -5.81], [-5.961, 1.411, -5.911], [-1.87, 1.387, -5.862], [-17.618, 1.346, -5.889], [-9.802, 2.772, -3.921], [-5.881, 2.772, -3.921], [-1.96, 2.772, -3.921], [-17.643, 2.772, -3.921], [-13.722, 2.772, -3.921], [-11.762, 4.158, -3.921], [-7.841, 4.158, -3.921], [-3.921, 4.158, -3.921], [0.0, 4.158, -3.921], [-15.682, 4.158, -3.921], [-7.841, 0.0, -1.96], [-3.921, 0.0, -1.96], [0.0, 0.0, -1.96], [-15.682, 0.0, -1.96], [-11.762, 0.0, -1.96], [-9.802, 1.386, -1.96], [-5.881, 1.386, -1.96], [-1.96, 1.386, -1.96], [-17.643, 1.386, -1.96], [-13.722, 1.386, -1.96], [-5.881, 2.772, 0.0], [-1.96, 2.772, 0.0], [-17.643, 2.772, 0.0], [-13.722, 2.772, 0.0], [-9.802, 2.772, 0.0], [-7.841, 4.158, 0.0], [-3.921, 4.158, 0.0], [0.0, 4.158, 0.0], [-15.682, 4.158, 0.0], [-11.762, 4.158, 0.0], [-3.921, 0.0, 1.96], [0.0, 0.0, 1.96], [-15.682, 0.0, 1.96], [-11.762, 0.0, 1.96], [-7.841, 0.0, 1.96], [-5.881, 1.386, 1.96], [-1.96, 1.386, 1.96], [-17.643, 1.386, 1.96], [-13.722, 1.386, 1.96], [-9.802, 1.386, 1.96], [-1.96, 2.772, 3.921], [-17.643, 2.772, 3.921], [-13.722, 2.772, 3.921], [-9.802, 2.772, 3.921], [-5.881, 2.772, 3.921], [-3.921, 4.158, 3.921], [0.0, 4.158, 3.921], [-15.682, 4.158, 3.921], [-11.762, 4.158, 3.921], [-7.841, 4.158, 3.921], [0.004, -0.0, 5.858], [-15.684, 0.001, 5.878], [-11.785, -0.016, 5.899], [-7.826, 0.017, 5.888], [-3.934, -0.008, 5.898], [-1.961, 1.365, 5.868], [-17.648, 1.369, 5.862], [-13.724, 1.399, 5.909], [-9.814, 1.367, 5.88], [-5.873, 1.416, 5.918], [-15.752, 4.091, 7.786], [-9.809, 2.818, 7.792], [-19.576, 4.158, 7.802], [-7.856, 4.146, 7.83], [-3.884, 4.119, 7.856], [-1.911, 2.794, 7.79], [-11.777, 4.157, 7.885], [-17.673, 2.702, 7.845], [-13.771, 2.778, 7.9], [-5.885, 2.785, 7.922], [-11.69, 0.207, 9.69], [-3.82, 5.617, 9.714], [-0.016, 5.542, 9.754], [-5.903, 1.232, 9.759], [-13.837, 1.256, 9.761], [-9.68, 1.599, 9.803], [-15.749, 5.342, 9.791], [-7.922, 5.491, 9.793], [-1.91, 1.516, 9.775], [-17.63, 1.336, 9.831], [-19.325, 4.403, 11.853], [-5.988, 3.98, 11.879], [-11.584, 2.579, 11.908], [-11.616, 5.191, 11.963], [-15.695, 4.195, 11.95], [-3.418, 5.248, 12.014], [-18.008, 2.378, 12.004], [-8.564, 5.187, 12.054], [-8.764, 2.528, 12.051], [-1.982, 2.453, 12.054], [-14.221, 1.386, 12.121], [-5.978, 1.365, 12.129], [-0.29, 2.632, 13.788], [-7.685, 1.204, 13.811], [-17.43, 4.014, 13.827], [-12.54, 1.229, 13.859], [-7.674, 3.96, 13.874], [-5.193, 5.39, 13.864], [-14.98, 2.67, 13.88], [-2.721, 3.939, 13.886], [-10.106, 5.373, 13.899], [-14.965, 5.455, 13.894], [-2.729, 1.204, 13.887], [-12.494, 3.996, 13.927], [-5.21, 2.623, 13.913], [-17.439, 1.232, 13.915], [-0.268, 5.39, 13.929], [-10.125, 2.596, 13.947], [-1.09, 4.011, 15.202], [-18.231, 2.593, 15.209], [-1.122, 1.269, 15.21], [-13.394, 2.615, 15.23], [-15.818, 1.277, 15.222], [-18.299, 5.387, 15.223], [-3.573, 2.584, 15.224], [-6.03, 1.247, 15.232], [-13.376, 5.373, 15.243], [-8.463, 5.355, 15.243], [-15.851, 4.06, 15.24], [-6.037, 3.999, 15.244], [-10.92, 4.011, 15.257], [-10.889, 1.211, 15.259], [-8.483, 2.582, 15.261], [-3.57, 5.347, 15.251], [-7.653, 1.21, 16.741], [-0.289, 2.619, 16.734], [-17.459, 4.003, 16.744], [-5.201, 5.378, 16.746], [-12.553, 1.222, 16.757], [-7.653, 3.981, 16.758], [-15.01, 2.63, 16.759], [-2.742, 3.984, 16.753], [-10.101, 5.376, 16.775], [-2.749, 1.216, 16.758], [-15.003, 5.401, 16.768], [-5.198, 2.608, 16.77], [-12.556, 3.994, 16.785], [-10.106, 2.606, 16.79], [-0.301, 5.396, 16.78], [-17.448, 1.223, 16.787], [-3.57, 5.375, 18.164], [-3.57, 2.606, 18.168], [-1.117, 4.001, 18.163], [-18.278, 5.386, 18.176], [-1.121, 1.236, 18.165], [-18.272, 2.615, 18.165], [-15.828, 4.012, 18.17], [-13.375, 5.386, 18.178], [-15.822, 1.238, 18.177], [-13.378, 2.61, 18.176], [-10.927, 3.996, 18.192], [-8.472, 5.375, 18.176], [-10.928, 1.221, 18.186], [-8.475, 2.6, 18.179], [-6.022, 3.996, 18.171], [-6.022, 1.222, 18.168], [-5.187, 5.381, 18.947], [-5.188, 2.608, 18.955], [-2.735, 3.993, 18.948], [-0.29, 5.389, 18.958], [-2.737, 1.221, 18.95], [-0.285, 2.616, 18.94], [-17.442, 4.002, 18.947], [-14.991, 5.393, 18.96], [-17.441, 1.229, 18.962], [-14.993, 2.623, 18.956], [-12.544, 3.999, 18.967], [-10.09, 5.382, 18.967], [-12.542, 1.227, 18.958], [-10.091, 2.608, 18.974], [-7.639, 3.99, 18.954], [-7.638, 1.217, 18.948], [-3.561, 5.382, 20.382], [-3.561, 2.61, 20.384], [-1.111, 4.0, 20.383], [-18.265, 5.388, 20.389], [-1.111, 1.23, 20.384], [-18.264, 2.617, 20.386], [-15.815, 4.005, 20.39], [-13.365, 5.387, 20.396], [-15.814, 1.233, 20.392], [-13.365, 2.614, 20.395], [-10.914, 3.998, 20.402], [-8.462, 5.381, 20.392], [-10.915, 1.224, 20.4], [-8.462, 2.608, 20.393], [-6.012, 3.996, 20.387], [-6.012, 1.223, 20.386], [-5.19, 5.386, 21.816], [-5.191, 2.614, 21.816], [-2.74, 4.001, 21.814], [-0.291, 5.391, 21.816], [-2.74, 1.228, 21.814], [-0.288, 2.618, 21.816], [-17.442, 4.004, 21.82], [-14.993, 5.391, 21.824], [-17.443, 1.233, 21.82], [-14.993, 2.621, 21.824], [-12.545, 4.002, 21.828], [-10.091, 5.387, 21.828], [-12.544, 1.231, 21.828], [-10.091, 2.614, 21.828], [-7.642, 3.999, 21.821], [-7.641, 1.226, 21.821], [-3.565, 5.388, 23.243], [-3.565, 2.616, 23.243], [-1.114, 4.004, 23.244], [-18.267, 5.391, 23.248], [-1.114, 1.232, 23.244], [-18.266, 2.618, 23.247], [-15.817, 4.005, 23.252], [-13.368, 5.389, 23.256], [-15.817, 1.232, 23.252], [-13.368, 2.617, 23.256], [-10.918, 4.001, 23.258], [-8.467, 5.386, 23.252], [-10.918, 1.229, 23.258], [-8.467, 2.614, 23.252], [-6.016, 4.001, 23.246], [-6.016, 1.228, 23.246], [-5.196, 5.388, 24.691], [-5.196, 2.616, 24.691], [-2.745, 4.003, 24.689], [-0.293, 5.391, 24.69], [-2.745, 1.231, 24.689], [-0.293, 2.619, 24.69], [-17.446, 4.005, 24.696], [-14.997, 5.391, 24.702], [-17.446, 1.233, 24.696], [-14.997, 2.618, 24.702], [-12.548, 4.003, 24.705], [-10.098, 5.387, 24.703], [-12.548, 1.23, 24.705], [-10.098, 2.615, 24.702], [-7.647, 4.001, 24.696], [-7.647, 1.228, 24.696], [-3.579, 5.39, 25.451], [-3.579, 2.618, 25.452], [-1.127, 4.005, 25.451], [-18.279, 5.391, 25.456], [-1.128, 1.233, 25.452], [-18.279, 2.619, 25.456], [-15.829, 4.004, 25.462], [-13.381, 5.389, 25.467], [-15.829, 1.232, 25.463], [-13.381, 2.616, 25.466], [-10.932, 4.001, 25.466], [-8.481, 5.387, 25.46], [-10.931, 1.229, 25.466], [-8.481, 2.615, 25.46], [-6.03, 4.002, 25.455], [-6.03, 1.23, 25.455], [-5.209, 5.389, 26.897], [-5.209, 2.617, 26.898], [-2.758, 4.005, 26.894], [-0.306, 5.391, 26.895], [-2.758, 1.232, 26.895], [-0.306, 2.619, 26.895], [-17.459, 4.005, 26.904], [-15.01, 5.389, 26.912], [-17.459, 1.232, 26.904], [-15.01, 2.617, 26.912], [-12.561, 4.002, 26.914], [-10.111, 5.386, 26.91], [-12.561, 1.229, 26.914], [-10.111, 2.614, 26.909], [-7.66, 4.001, 26.902], [-7.66, 1.229, 26.902], [-3.578, 5.395, 28.321], [-3.578, 2.622, 28.321], [-1.127, 4.009, 28.319], [-18.276, 5.395, 28.327], [-1.128, 1.237, 28.319], [-18.276, 2.622, 28.327], [-15.827, 4.005, 28.337], [-13.38, 5.39, 28.342], [-15.828, 1.234, 28.337], [-13.381, 2.618, 28.342], [-10.934, 4.003, 28.339], [-8.483, 5.389, 28.331], [-10.932, 1.229, 28.339], [-8.482, 2.617, 28.33], [-6.029, 4.005, 28.325], [-6.03, 1.233, 28.325], [-5.207, 5.392, 29.756], [-5.207, 2.619, 29.756], [-2.756, 4.009, 29.752], [-0.303, 5.395, 29.751], [-2.756, 1.237, 29.754], [-0.303, 2.622, 29.751], [-17.456, 4.008, 29.764], [-15.009, 5.39, 29.775], [-17.456, 1.235, 29.766], [-15.008, 2.617, 29.776], [-12.562, 4.001, 29.779], [-10.113, 5.385, 29.772], [-12.562, 1.23, 29.778], [-10.114, 2.614, 29.77], [-7.66, 4.002, 29.76], [-7.66, 1.229, 29.76], [-3.576, 5.4, 31.193], [-3.575, 2.627, 31.189], [-1.123, 4.012, 31.173], [-18.275, 5.398, 31.2], [-1.124, 1.239, 31.18], [-18.274, 2.626, 31.193], [-15.827, 4.003, 31.206], [-13.383, 5.391, 31.213], [-15.83, 1.234, 31.214], [-13.381, 2.617, 31.226], [-10.936, 3.998, 31.214], [-8.482, 5.387, 31.196], [-10.934, 1.225, 31.207], [-8.482, 2.616, 31.189], [-6.026, 4.007, 31.188], [-6.027, 1.233, 31.191], [-5.19, 5.392, 31.97], [-5.19, 2.619, 31.968], [-2.738, 4.016, 31.961], [-0.287, 5.399, 31.962], [-2.74, 1.242, 31.965], [-0.287, 2.625, 31.959], [-17.442, 4.015, 31.981], [-15.0, 5.392, 31.993], [-17.445, 1.24, 31.986], [-14.994, 2.615, 31.999], [-12.555, 4.005, 32.0], [-10.1, 5.382, 31.987], [-12.549, 1.232, 31.999], [-10.101, 2.609, 31.982], [-7.643, 4.001, 31.97], [-7.644, 1.228, 31.97]]}, "structure_relaxed_in_r2scan": {"lattice_angstrom": [[0.0, 5.545, 0.0], [-19.603, 0.0, 0.0], [-3.214, 2.606, 48.258]], "species": ["Ru", "Ru", "Ru", "Ru", "Ru", "Ru", "Ru", "Ru", "Ru", "Ru", "Ru", "Ru", "Ru", "Ru", "Ru", "Ru", "B", "B", "B", "B", "B", "B", "B", "B", "B", "B", "B", "B", "B", "B", "B", "B", "Ru", "Ru", "Ru", "Ru", "Ru", "Ru", "Ru", "Ru", "Ru", "Ru", "Ru", "Ru", "Ru", "Ru", "Ru", "Ru", "Si", "Si", "Si", "Si", "Si", "Si", "Si", "Ge", "Si", "Ge", "Ge", "Ge", "Ge", "Ge", "Si", "Si", "Si", "Si", "Si", "Ge", "Si", "Ge", "Ge", "Ge", "Ge", "Si", "Si", "Si", "Si", "Si", "Ge", "Ge", "Ge", "Ge", "Ge", "Si", "Si", "Si", "Si", "Si", "Ge", "Ge", "Ge", "Ge", "Ge", "Si", "Si", "Si", "Si", "Si", "Ge", "Ge", "Ge", "Ge", "Ge", "Si", "Si", "Si", "Si", "Si", "Ge", "Ge", "Ge", "Ge", "Ge", "Si", "Si", "Si", "Si", "Si", "Ge", "Ge", "Ge", "Ge", "Ge", "Si", "Si", "Si", "Si", "Si", "Ge", "Ge", "Ge", "Ge", "Ge", "Si", "Si", "Si", "Si", "Si", "Ge", "Ge", "Ge", "Ge", "Ge", "Ge", "Si", "Ge", "Ge", "Ge", "Si", "Ge", "Si", "Si", "Si", "Si", "Si", "Si", "Ge", "Ge", "Ge", "Si", "Si", "Ge", "Ge", "Ge", "Ge", "Ge", "Ge", "Ge", "Ge", "Si", "Si", "Si", "Si", "Si", "Si", "Ru", "Ru", "Ru", "Ru", "Ru", "Ru", "Ru", "Ru", "Ru", "Ru", "Ru", "Ru", "Ru", "Ru", "Ru", "Ru", "B", "B", "B", "B", "B", "B", "B", "B", "B", "B", "B", "B", "B", "B", "B", "B", "Ru", "Ru", "Ru", "Ru", "Ru", "Ru", "Ru", "Ru", "Ru", "Ru", "Ru", "Ru", "Ru", "Ru", "Ru", "Ru", "B", "B", "B", "B", "B", "B", "B", "B", "B", "B", "B", "B", "B", "B", "B", "B", "B", "B", "B", "B", "B", "B", "B", "B", "B", "B", "B", "B", "B", "B", "B", "B", "Ru", "Ru", "Ru", "Ru", "Ru", "Ru", "Ru", "Ru", "Ru", "Ru", "Ru", "Ru", "Ru", "Ru", "Ru", "Ru", "B", "B", "B", "B", "B", "B", "B", "B", "B", "B", "B", "B", "B", "B", "B", "B", "Ru", "Ru", "Ru", "Ru", "Ru", "Ru", "Ru", "Ru", "Ru", "Ru", "Ru", "Ru", "Ru", "Ru", "Ru", "Ru", "B", "B", "B", "B", "B", "B", "B", "B", "B", "B", "B", "B", "B", "B", "B", "B", "B", "B", "B", "B", "B", "B", "B", "B", "B", "B", "B", "B", "B", "B", "B", "B", "Ru", "Ru", "Ru", "Ru", "Ru", "Ru", "Ru", "Ru", "Ru", "Ru", "Ru", "Ru", "Ru", "Ru", "Ru", "Ru", "B", "B", "B", "B", "B", "B", "B", "B", "B", "B", "B", "B", "B", "B", "B", "B", "Ru", "Ru", "Ru", "Ru", "Ru", "Ru", "Ru", "Ru", "Ru", "Ru", "Ru", "Ru", "Ru", "Ru", "Ru", "Ru", "B", "B", "B", "B", "B", "B", "B", "B", "B", "B", "B", "B", "B", "B", "B", "B", "B", "B", "B", "B", "B", "B", "B", "B", "B", "B", "B", "B", "B", "B", "B", "B"], "cartesian_positions_angstrom": [[-17.501, 1.402, -14.912], [-12.601, 1.408, -14.875], [-17.509, 4.174, -14.888], [-5.252, -0.004, -14.919], [-10.156, 2.794, -14.866], [-7.699, 4.156, -14.886], [-15.058, 0.034, -14.884], [-5.242, 2.76, -14.909], [-0.345, 0.011, -14.916], [-2.788, 1.378, -14.909], [-7.709, 1.382, -14.859], [-12.604, 4.186, -14.854], [-15.058, 2.808, -14.86], [-2.782, 4.147, -14.9], [-0.34, 2.781, -14.898], [-10.142, 0.022, -14.829], [-6.896, 2.729, -13.438], [-19.136, 1.403, -13.453], [-16.72, 2.809, -13.428], [-16.713, 0.006, -13.432], [-4.407, 4.148, -13.473], [-19.144, 4.176, -13.446], [-4.414, 1.357, -13.459], [-11.805, 2.78, -13.408], [-9.339, 1.438, -13.368], [-14.267, 4.205, -13.416], [-1.966, -0.011, -13.456], [-1.955, 2.739, -13.428], [-14.242, 1.444, -13.416], [-9.323, 4.171, -13.373], [-11.762, 0.039, -13.381], [-6.889, 0.001, -13.413], [-17.501, 1.442, -12.06], [-7.665, 4.151, -12.044], [-10.232, 2.845, -12.018], [-5.246, -0.035, -12.115], [-5.267, 2.743, -12.078], [-17.533, 4.222, -11.961], [-12.711, 1.412, -12.033], [-15.097, 0.054, -12.025], [-2.78, 4.124, -12.017], [-12.62, 4.194, -11.96], [-2.777, 1.353, -12.024], [-0.307, 0.012, -12.075], [-15.116, 2.837, -11.925], [-0.275, 2.786, -12.003], [-7.746, 1.346, -11.888], [-10.128, 0.022, -11.855], [-1.838, 2.683, -10.264], [-6.807, 2.779, -10.232], [-13.459, 2.672, -10.193], [-11.062, 4.23, -10.18], [-18.766, 5.122, -9.982], [-18.672, 1.934, -10.021], [-15.988, 4.441, -10.158], [-4.537, 4.202, -10.175], [-8.195, 5.242, -10.091], [-4.676, 1.284, -10.155], [-1.814, 5.418, -10.141], [-9.704, 1.697, -9.986], [-16.067, 1.504, -9.963], [-13.441, 0.06, -9.97], [-3.205, 0.772, -8.383], [-17.688, 2.654, -7.901], [-6.177, 2.815, -7.924], [-1.919, 2.804, -7.849], [-13.681, 2.845, -7.862], [-8.004, 4.341, -7.793], [-9.744, 2.658, -7.736], [-11.645, 4.097, -7.809], [-19.497, 4.214, -7.811], [-15.736, 4.066, -7.8], [-4.057, 3.911, -7.697], [-11.716, -0.0, -5.891], [-7.866, 0.025, -5.794], [-3.933, 0.086, -5.96], [0.051, 0.007, -5.848], [-15.672, -0.001, -5.913], [-13.688, 1.366, -5.948], [-9.781, 1.355, -5.787], [-5.958, 1.417, -5.93], [-1.872, 1.408, -5.833], [-17.622, 1.373, -5.887], [-9.802, 2.772, -3.921], [-5.881, 2.772, -3.921], [-1.96, 2.772, -3.921], [-17.643, 2.772, -3.921], [-13.722, 2.772, -3.921], [-11.762, 4.158, -3.921], [-7.841, 4.158, -3.921], [-3.921, 4.158, -3.921], [0.0, 4.158, -3.921], [-15.682, 4.158, -3.921], [-7.841, 0.0, -1.96], [-3.921, 0.0, -1.96], [0.0, 0.0, -1.96], [-15.682, 0.0, -1.96], [-11.762, 0.0, -1.96], [-9.802, 1.386, -1.96], [-5.881, 1.386, -1.96], [-1.96, 1.386, -1.96], [-17.643, 1.386, -1.96], [-13.722, 1.386, -1.96], [-5.881, 2.772, 0.0], [-1.96, 2.772, 0.0], [-17.643, 2.772, 0.0], [-13.722, 2.772, 0.0], [-9.802, 2.772, 0.0], [-7.841, 4.158, 0.0], [-3.921, 4.158, 0.0], [0.0, 4.158, 0.0], [-15.682, 4.158, 0.0], [-11.762, 4.158, 0.0], [-3.921, 0.0, 1.96], [0.0, 0.0, 1.96], [-15.682, 0.0, 1.96], [-11.762, 0.0, 1.96], [-7.841, 0.0, 1.96], [-5.881, 1.386, 1.96], [-1.96, 1.386, 1.96], [-17.643, 1.386, 1.96], [-13.722, 1.386, 1.96], [-9.802, 1.386, 1.96], [-1.96, 2.772, 3.921], [-17.643, 2.772, 3.921], [-13.722, 2.772, 3.921], [-9.802, 2.772, 3.921], [-5.881, 2.772, 3.921], [-3.921, 4.158, 3.921], [0.0, 4.158, 3.921], [-15.682, 4.158, 3.921], [-11.762, 4.158, 3.921], [-7.841, 4.158, 3.921], [0.006, 0.005, 5.843], [-15.681, 0.008, 5.866], [-11.786, -0.016, 5.9], [-7.818, 0.023, 5.885], [-3.927, -0.011, 5.9], [-1.96, 1.367, 5.866], [-17.648, 1.366, 5.845], [-13.72, 1.402, 5.908], [-9.815, 1.365, 5.878], [-5.864, 1.417, 5.916], [-15.75, 4.105, 7.766], [-9.803, 2.834, 7.766], [-19.573, 4.169, 7.78], [-7.844, 4.15, 7.815], [-3.872, 4.122, 7.86], [-1.898, 2.794, 7.781], [-11.774, 4.168, 7.894], [-17.666, 2.716, 7.802], [-13.774, 2.785, 7.894], [-5.877, 2.782, 7.918], [-11.666, 0.222, 9.701], [-3.813, 5.623, 9.716], [0.012, 5.532, 9.741], [-5.912, 1.225, 9.753], [-13.832, 1.254, 9.757], [-9.659, 1.614, 9.764], [-15.76, 5.344, 9.772], [-7.94, 5.5, 9.768], [-1.89, 1.527, 9.781], [-17.634, 1.379, 9.808], [-19.255, 4.483, 11.878], [-5.924, 3.961, 11.87], [-11.643, 2.622, 11.888], [-11.656, 5.222, 11.989], [-15.665, 4.204, 11.959], [-3.399, 5.259, 12.033], [-18.039, 2.306, 12.006], [-8.554, 5.149, 12.042], [-8.825, 2.494, 12.035], [-1.993, 2.461, 12.049], [-14.235, 1.387, 12.12], [-5.933, 1.372, 12.134], [-0.282, 2.632, 13.75], [-7.69, 1.198, 13.759], [-17.444, 4.028, 13.784], [-12.565, 1.25, 13.846], [-7.664, 3.94, 13.862], [-5.16, 5.381, 13.86], [-14.997, 2.675, 13.883], [-2.705, 3.923, 13.886], [-10.101, 5.373, 13.891], [-14.987, 5.478, 13.906], [-2.698, 1.207, 13.897], [-12.478, 4.021, 13.955], [-5.197, 2.626, 13.934], [-17.448, 1.27, 13.958], [-0.226, 5.371, 13.981], [-10.147, 2.605, 13.95], [-1.094, 4.011, 15.27], [-18.245, 2.608, 15.298], [-1.095, 1.235, 15.264], [-13.403, 2.648, 15.285], [-15.835, 1.289, 15.293], [-18.27, 5.408, 15.304], [-3.565, 2.578, 15.28], [-6.026, 1.235, 15.288], [-13.393, 5.386, 15.3], [-8.466, 5.36, 15.278], [-15.852, 4.056, 15.303], [-6.032, 3.992, 15.288], [-10.923, 4.016, 15.322], [-10.914, 1.217, 15.315], [-8.492, 2.588, 15.307], [-3.551, 5.36, 15.313], [-7.656, 1.211, 16.734], [-0.298, 2.622, 16.747], [-17.463, 4.014, 16.761], [-5.204, 5.377, 16.75], [-12.57, 1.237, 16.766], [-7.661, 3.986, 16.755], [-15.017, 2.641, 16.774], [-2.746, 3.985, 16.765], [-10.104, 5.386, 16.769], [-2.743, 1.223, 16.771], [-15.018, 5.415, 16.784], [-5.2, 2.61, 16.772], [-12.567, 4.01, 16.791], [-10.114, 2.612, 16.788], [-0.301, 5.398, 16.802], [-17.454, 1.237, 16.812], [-3.569, 5.38, 18.19], [-3.573, 2.607, 18.198], [-1.121, 4.007, 18.203], [-18.281, 5.4, 18.22], [-1.12, 1.232, 18.204], [-18.276, 2.622, 18.207], [-15.829, 4.021, 18.209], [-13.381, 5.396, 18.209], [-15.828, 1.247, 18.22], [-13.38, 2.624, 18.209], [-10.929, 4.003, 18.211], [-8.477, 5.377, 18.196], [-10.93, 1.228, 18.205], [-8.479, 2.605, 18.193], [-6.024, 3.993, 18.191], [-6.022, 1.224, 18.187], [-5.196, 5.381, 18.954], [-5.197, 2.609, 18.964], [-2.745, 3.994, 18.966], [-0.297, 5.39, 18.986], [-2.744, 1.225, 18.969], [-0.296, 2.62, 18.963], [-17.45, 4.01, 18.97], [-14.999, 5.403, 18.983], [-17.448, 1.237, 18.994], [-14.998, 2.631, 18.977], [-12.548, 4.01, 18.981], [-10.097, 5.388, 18.968], [-12.551, 1.237, 18.972], [-10.099, 2.614, 18.976], [-7.646, 3.994, 18.955], [-7.644, 1.221, 18.947], [-3.567, 5.384, 20.395], [-3.567, 2.611, 20.399], [-1.116, 4.003, 20.405], [-18.268, 5.394, 20.415], [-1.115, 1.232, 20.404], [-18.267, 2.623, 20.408], [-15.816, 4.012, 20.41], [-13.366, 5.394, 20.411], [-15.816, 1.241, 20.417], [-13.365, 2.622, 20.411], [-10.914, 4.003, 20.409], [-8.463, 5.384, 20.396], [-10.915, 1.23, 20.406], [-8.463, 2.61, 20.395], [-6.016, 3.997, 20.394], [-6.016, 1.223, 20.393], [-5.209, 5.384, 21.816], [-5.21, 2.612, 21.817], [-2.759, 4.0, 21.818], [-0.308, 5.39, 21.826], [-2.758, 1.226, 21.819], [-0.306, 2.618, 21.825], [-17.457, 4.006, 21.829], [-15.008, 5.395, 21.832], [-17.459, 1.236, 21.832], [-15.006, 2.626, 21.832], [-12.557, 4.006, 21.83], [-10.106, 5.389, 21.823], [-12.557, 1.235, 21.83], [-10.106, 2.615, 21.823], [-7.659, 3.998, 21.816], [-7.658, 1.225, 21.817], [-3.567, 5.386, 23.252], [-3.567, 2.614, 23.252], [-1.115, 4.003, 23.258], [-18.266, 5.392, 23.265], [-1.115, 1.231, 23.258], [-18.267, 2.621, 23.264], [-15.816, 4.008, 23.267], [-13.366, 5.392, 23.267], [-15.816, 1.236, 23.268], [-13.366, 2.62, 23.267], [-10.916, 4.002, 23.263], [-8.468, 5.385, 23.255], [-10.916, 1.23, 23.262], [-8.467, 2.613, 23.254], [-6.018, 3.999, 23.251], [-6.018, 1.226, 23.251], [-5.198, 5.385, 24.675], [-5.198, 2.612, 24.675], [-2.747, 4.001, 24.676], [-0.295, 5.39, 24.681], [-2.747, 1.229, 24.676], [-0.295, 2.618, 24.681], [-17.447, 4.006, 24.688], [-14.997, 5.394, 24.691], [-17.447, 1.234, 24.688], [-14.997, 2.621, 24.692], [-12.548, 4.005, 24.69], [-10.098, 5.387, 24.686], [-12.548, 1.232, 24.69], [-10.098, 2.615, 24.686], [-7.649, 3.999, 24.68], [-7.649, 1.226, 24.679], [-3.574, 5.387, 25.449], [-3.574, 2.615, 25.449], [-1.123, 4.004, 25.455], [-18.274, 5.393, 25.462], [-1.123, 1.232, 25.455], [-18.274, 2.62, 25.462], [-15.824, 4.007, 25.466], [-13.375, 5.391, 25.466], [-15.824, 1.235, 25.466], [-13.375, 2.619, 25.466], [-10.926, 4.001, 25.461], [-8.476, 5.385, 25.455], [-10.926, 1.229, 25.461], [-8.476, 2.612, 25.454], [-6.026, 3.998, 25.449], [-6.026, 1.226, 25.449], [-5.205, 5.385, 26.872], [-5.206, 2.612, 26.873], [-2.754, 4.002, 26.873], [-0.302, 5.392, 26.879], [-2.754, 1.229, 26.873], [-0.302, 2.619, 26.879], [-17.455, 4.008, 26.887], [-15.006, 5.393, 26.892], [-17.454, 1.235, 26.888], [-15.005, 2.621, 26.892], [-12.558, 4.004, 26.892], [-10.11, 5.386, 26.886], [-12.558, 1.232, 26.891], [-10.11, 2.614, 26.885], [-7.658, 3.997, 26.877], [-7.658, 1.226, 26.877], [-3.563, 5.388, 28.308], [-3.563, 2.615, 28.308], [-1.11, 4.006, 28.314], [-18.262, 5.396, 28.326], [-1.111, 1.233, 28.315], [-18.26, 2.623, 28.325], [-15.813, 4.007, 28.332], [-13.365, 5.39, 28.332], [-15.813, 1.237, 28.334], [-13.366, 2.619, 28.335], [-10.92, 3.999, 28.325], [-8.469, 5.383, 28.312], [-10.919, 1.225, 28.325], [-8.469, 2.609, 28.312], [-6.015, 3.997, 28.305], [-6.016, 1.223, 28.306], [-5.205, 5.381, 29.723], [-5.206, 2.609, 29.724], [-2.753, 4.003, 29.723], [-0.301, 5.394, 29.733], [-2.754, 1.23, 29.724], [-0.3, 2.62, 29.731], [-17.454, 4.012, 29.745], [-15.007, 5.395, 29.752], [-17.455, 1.239, 29.749], [-15.006, 2.623, 29.755], [-12.561, 4.004, 29.756], [-10.112, 5.382, 29.743], [-12.56, 1.232, 29.753], [-10.112, 2.61, 29.741], [-7.658, 3.994, 29.728], [-7.656, 1.221, 29.728], [-3.57, 5.387, 31.159], [-3.57, 2.616, 31.151], [-1.117, 4.008, 31.156], [-18.273, 5.402, 31.188], [-1.12, 1.236, 31.167], [-18.273, 2.63, 31.177], [-15.824, 4.01, 31.186], [-13.379, 5.395, 31.192], [-15.825, 1.241, 31.194], [-13.375, 2.619, 31.208], [-10.931, 3.994, 31.189], [-8.476, 5.377, 31.159], [-10.929, 1.222, 31.177], [-8.476, 2.604, 31.155], [-6.021, 3.993, 31.156], [-6.021, 1.217, 31.16], [-5.186, 5.374, 31.919], [-5.19, 2.604, 31.919], [-2.739, 4.003, 31.916], [-0.294, 5.394, 31.93], [-2.745, 1.231, 31.917], [-0.293, 2.623, 31.927], [-17.446, 4.019, 31.946], [-15.0, 5.4, 31.956], [-17.446, 1.249, 31.953], [-14.994, 2.626, 31.963], [-12.554, 4.01, 31.961], [-10.098, 5.379, 31.944], [-12.548, 1.233, 31.959], [-10.099, 2.604, 31.938], [-7.643, 3.988, 31.922], [-7.642, 1.217, 31.926]]}}], "notes_on_the_results": {"notes": ["the search could add or remove atoms at the chemical potentials given, as if from a reservoir, and the interface energy includes what that gained; had the two crystals been their only source, with pure elements left over, the same cells would give 1.93 J/m², or less if those elements reacted in turn"]}, "run_times": ["structure search with the learned potential PET-MAD, 2 runs (236 to 415 atoms): 2,181 to 4,971 s each on 16 vCPUs (AMD EPYC).", "r²SCAN relaxation in our DFT code (236 atoms): 718 s on 16 vCPUs (AMD EPYC).", "r²SCAN single point in our DFT code (236 atoms): 348 s on 60 vCPUs (AMD EPYC).", "r²SCAN relaxation in our DFT code (415 atoms): 1,050 s on 60 vCPUs (Intel Xeon).", "r²SCAN single point in our DFT code (415 atoms): 475 s on 60 vCPUs (AMD EPYC)."]}